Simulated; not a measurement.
{"formula": "SrBi2Ta2O9", "space_group": "I4/mmm", "property": "surface energy and band edges", "of": {"face": "(0 0 1)", "terminations": ["half a plane of O, with Bi at 0.94 Å beneath it as cut", "half a plane of O, with Ta at 1.88 Å beneath it as cut"]}, "method": {"name": "r²SCAN on a slab", "program": "dft"}, "notes": ["The cut leaves half of one plane on each side, and a face that ends in a whole plane can have very different values.", "The cut breaks 3.3 Ta–O (1.88 Å) bonds per nm², besides 13.1 Bi–O (2.92 Å) contacts, for the two new faces together.", "The slab's two sides differ, so its energy and stress are their means, and any pair of numbers is in the order of the terminations.", "The slab is bare and stoichiometric. A learned potential (PET-OMat) chose its cut.", "The values leave out spin–orbit coupling.", "The remaining notes are on the crystal's structure and ground state.", "A real form can lie above another if it is made at high pressure or temperature. DFT can also misrank two forms, as r²SCAN puts rutile above anatase, and hcp Co above bcc.", "With spin–orbit coupling a gap in r²SCAN is usually too narrow, so it needn't be nearer the real one than the gap without."], "caution": "Some of these results are doubtful; see the notes after them.", "structure": {"cell": {"a": 3.905, "c": 24.673}, "sites": [["Sr", "2a", 0, 0, 0], ["Bi", "4e", 0, 0, 0.2005], ["Ta", "4e", 0, 0, 0.4138], ["O", "2b", 0, 0, 0.5], ["O", "4d", 0, 0.5, 0.25], ["O", "4e", 0, 0, 0.3377], ["O", "8g", 0, 0.5, 0.0774]], "relaxed_in": "r²SCAN", "starting_structure": "a calculated one from the Materials Project", "slab": {"atoms": 56, "thickness_A": 24.7, "surface_cell": {"a": 3.9, "b": 7.81, "gamma": 90.0}}}, "values": {"mean_surface_energy_J_per_m2": null, "ionisation_energy_eV": null, "electron_affinity_eV": null}, "ground_state": {"method": "r²SCAN", "program": "dft", "energy_above_hull_meV_per_atom": 21, "magnetic_order": "none"}, "notes_on_the_results": {"notes": ["As cut, the slab has an electric field inside, from a polar cut or from charge that passes between its sides, and it wasn't relaxed. Another termination of this face needn't have one. Such a field tilts a slab's levels, and makes its energy depend on its thickness. So its figures are unreliable, and none is given as a value.", "The remaining notes are on the crystal's structure and ground state.", "The crystal lies 21 meV per atom above another structure of this formula, a measured one (COD 1525918) in space group Cmc2_1.", "Without spin–orbit coupling, a wide gap in r²SCAN of an oxide of Bi is typically within about 10% of the measured edge of absorption."], "on_the_method": {"known_error": "None applies, since it gives no value."}}, "run_times": {"this_property": ["The learned potential PET-OMat, first guess at the structure, which DFT may not use (14 atoms): 9 s on 4 vCPUs (Intel Xeon).", "The learned potential PET-OMat, screening and relaxations of candidate slabs, 4 runs (at most 128 atoms): from 2.0 min (1 face) to 11 min (13 faces) on 16 vCPUs, summing to 22 min.", "r²SCAN single point, 18 runs: from 16 s (84 atoms, 2 k-points, cell with vacuum) to 4.1 min (70 atoms, 70 k-points, cell with vacuum) on 16 vCPUs, summing to 23 min.", "r²SCAN single point, 10 runs: from 7 s (14 atoms, 16 k-points, cell with vacuum) to 25 s (28 atoms, 36 k-points, cell with vacuum) on 4 vCPUs (AMD EPYC), summing to 2.6 min.", "r²SCAN relaxation in a fixed cell, 7 runs (cell with vacuum): from 11 s (28 atoms, 25 k-points, 4 steps) to 4.3 min (140 atoms, 6 k-points, 10 steps) on 16 vCPUs (AMD EPYC), summing to 15 min.", "r²SCAN relaxation in a fixed cell (14 atoms, 25 k-points, cell with vacuum, 6 steps): 10 s on 4 vCPUs (AMD EPYC).", "r²SCAN single point with band energies, 4 runs (cell with vacuum): from 22 s (28 atoms, 36 k-points, bands at 23 k-points) to 9.4 min (140 atoms, 6 k-points, bands at 17 k-points) on 16 vCPUs, summing to 16 min.", "r²SCAN single point with band energies (14 atoms, 49 k-points, bands at 1 k-point): 7 s on 4 vCPUs (AMD EPYC).", "HSE06 single point with band energies (14 atoms, 49 k-points, bands at 4 k-points): 13 s on 16 vCPUs (AMD EPYC).", "HSE06 single point, 2 runs (cell with vacuum): 31 s (14 atoms, 16 k-points) and 25 min (84 atoms, 2 k-points) on 16 vCPUs (AMD EPYC).", "HSE06 single point (84 atoms, 2 k-points, cell with vacuum): 40 min on 32 vCPUs (Intel Xeon).", "Together these used 49 vCPU-hours.", "These runs were for 7 cuts of its faces together."]}}